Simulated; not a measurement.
{"formula": "C5H5AuClOP", "space_group": "Fdd2", "property": "electric field gradients and quadrupole couplings", "method": {"name": "r²SCAN+rVV10", "program": "dft", "known_error": "These runs use's own PAW data, which differ from the ground state's."}, "notes": ["The gradients are for atoms at rest. Vzz is the tensor's principal value of largest size. A coupling is the size of eQVzz/h, for the isotope's tabulated quadrupole moment Q (Stone, IAEA, INDC(NDS)-0833, 2021). A site's number counts its element's sites in the structure's order.", "Spin–orbit coupling is left out, which can move the gradients at and beside Au. In our tests it moved some heavy elements' by next to nothing, and Bi's in Bi₂Se₃ by over half.", "Our tests had no ²H. Where water or a CH₃, NH₃ or NH₄ group turns, a measured coupling is an average, and can be far smaller.", "The remaining notes are on the crystal's structure and ground state.", "In a crystal of molecules, the gap in r²SCAN+rVV10 was typically 35 to 45% narrower than by G₀W₀ in our tests."], "structure": {"cell": {"a": 24.972, "b": 27.162, "c": 4.058}, "sites": [["Au", "16b", 0.0376, 0.0442, 0], ["H", "16b", 0.0444, 0.218, 0.2662], ["H", "16b", 0.0524, 0.2688, 0.7372], ["H", "16b", 0.0835, 0.1469, 0.5445], ["H", "16b", 0.0933, 0.4295, 0.4295], ["H", "16b", 0.117, 0.3221, 0.9895], ["C", "16b", 0.0179, 0.1916, 0.3828], ["C", "16b", 0.0373, 0.3009, 0.8665], ["C", "16b", 0.0405, 0.1515, 0.5391], ["C", "16b", 0.0631, 0.375, 0.1812], ["C", "16b", 0.0749, 0.3319, 0.0081], ["P", "16b", 0.003, 0.1057, 0.7145], ["O", "16b", 0.1045, 0.3998, 0.3086], ["Cl", "16b", 0.0898, 0.4876, 0.7862]], "relaxed_in": "r²SCAN+rVV10", "starting_structure": "a measured one from the Crystallography Open Database"}, "values": {"sites": {"Au": {"Vzz_1e21_V_per_m2": -50.5, "asymmetry": 0.1, "Vzz_axis": "along its bonds to Cl and P", "isotope": "197Au", "quadrupole_coupling_size_MHz": 668, "highest_NQR_line_MHz": 335}, "H1": {"Vzz_1e21_V_per_m2": 2.71, "asymmetry": 0.06, "isotope": "2H", "quadrupole_coupling_size_MHz": 0.187, "highest_NQR_line_MHz": 0.144}, "H2": {"Vzz_1e21_V_per_m2": 2.72, "asymmetry": 0.06, "isotope": "2H", "quadrupole_coupling_size_MHz": 0.188, "highest_NQR_line_MHz": 0.144}, "H3": {"Vzz_1e21_V_per_m2": 2.76, "asymmetry": 0.08, "isotope": "2H", "quadrupole_coupling_size_MHz": 0.191, "highest_NQR_line_MHz": 0.147}, "H4": {"Vzz_1e21_V_per_m2": 3.23, "asymmetry": 0.15, "isotope": "2H", "quadrupole_coupling_size_MHz": 0.223, "highest_NQR_line_MHz": 0.176}, "H5": {"Vzz_1e21_V_per_m2": 2.66, "asymmetry": 0.07, "isotope": "2H", "quadrupole_coupling_size_MHz": 0.184, "highest_NQR_line_MHz": 0.141}, "C1": {"Vzz_1e21_V_per_m2": 3.0, "asymmetry": 0.11}, "C2": {"Vzz_1e21_V_per_m2": 3.57, "asymmetry": 0.06}, "C3": {"Vzz_1e21_V_per_m2": 2.8, "asymmetry": 0.56}, "C4": {"Vzz_1e21_V_per_m2": -3.11, "asymmetry": 0.22}, "C5": {"Vzz_1e21_V_per_m2": 2.68, "asymmetry": 0.39}, "P": {"Vzz_1e21_V_per_m2": -4.48, "asymmetry": 0.2}, "O": {"Vzz_1e21_V_per_m2": 14.7, "asymmetry": 0.66, "isotope": "17O", "quadrupole_coupling_size_MHz": 9.13, "highest_NQR_line_MHz": 2.55}, "Cl": {"Vzz_1e21_V_per_m2": 14.5, "asymmetry": 0.25, "isotope": "35Cl", "quadrupole_coupling_size_MHz": 28.6, "highest_NQR_line_MHz": 14.4}}}, "ground_state": {"method": "r²SCAN+rVV10", "program": "dft", "energy_above_hull_meV_per_atom": 246, "magnetic_order": "none"}, "notes_on_the_results": {"notes": ["Among the atoms of Au, Vzz lies along 4 different directions.", "By Löwdin's projections in the DFT code, Au's d orbitals hold 9.65 electrons, and dxy + dx²−y² − (dxz + dyz)/2 − dz² is +0.25, with z along the axis of Vzz. These counts move charge from anions to cations, so they compare only between sites with like neighbours, and to about 0.03 electron. A positive imbalance makes Vzz more positive, but uneven p orbitals, which aren't counted, often outweigh it.", "The gradient at Au is less sure than the known error says. Those of linear gold(I) were 11 to 38% too small, and those of square-planar gold(III) up to 1.9 mm/s off, most of all where the measured one is near zero."]}, "run_times": {"this_property": ["r²SCAN+rVV10 single point with electric field gradients (56 atoms, 81 k-points): 2.6 min on 4 vCPUs (Intel Xeon).", "r²SCAN+rVV10 single point (56 atoms, 81 k-points): 51 s on 16 vCPUs (Intel Xeon).", "Together these used 24 vCPU-minutes."]}}